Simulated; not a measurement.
{"formula": "CrPSe2S2", "space_group": "C2/m", "property": "Bader charges", "method": {"name": "r²SCAN+rVV10, with Bader's analysis of the density", "program": "our DFT code", "known_error": "In our tests on over 100 crystals, our DFT code's and VASP's mean charges of an element differed by 0.01 e in the median, and by about 0.3 e at most, in perchlorates, where our DFT code's match a calculation with all the electrons."}, "notes": ["Sites are numbered by element in the order of the structure's list, and are given only where an element's atoms differ by 0.05 e or more.", "A Bader charge is not an oxidation state: in a salt it's usually smaller, and in an alloy it also counts how the atoms share the space.", "Our own script averages the atoms' charges, and gives any maximum of the density on a bond between two like atoms of a non-metal or metalloid to those atoms.", "The remaining notes are on the crystal's structure and ground state.", "Without a U, the gap in r²SCAN+rVV10 of a compound with moments on an open d shell can be several times too narrow.", "r²SCAN+rVV10 can choose the wrong magnetic order, or give one to a crystal that really has none."], "caution": "The crystal's structure or ground state is in some doubt; see the notes after the results.", "structure": {"cell": {"a": 11.099, "b": 7.341, "c": 6.447, "beta": 91.85}, "sites": [["Cr", "4g", 0, 0.2468, 0], ["P", "4i", 0.2056, 0, 0.8374], ["Se", "8j", 0.1331, 0.2459, 0.6927], ["S", "4i", 0.1278, 0, 0.1295], ["S", "4i", 0.394, 0, 0.8208]], "relaxed_in": "r²SCAN+rVV10", "starting_structure": "a calculated one, made by putting other elements into a structure from the Materials Project or the Crystallography Open Database and relaxing it with the learned potential PET-OMat"}, "values": {"mean_charges_e": {"Cr": 1.34, "P": 0.9, "Se": -0.39, "S": -0.73}, "charges_of_unlike_sites_e": {"S1": -0.68, "S2": -0.77}, "mean_basin_volumes_Å3": {"Cr": 10.2, "P": 12.7, "Se": 30.0, "S": 24.2}}, "ground_state": {"method": "r²SCAN+rVV10", "program": "our DFT code", "energy_above_hull_meV_per_atom": 22, "magnetic_order": "antiferromagnetic"}, "notes_on_the_results": {"notes": ["The remaining notes are on the crystal's structure and ground state.", "The crystal lies 22 meV per atom above another structure of this formula, one from OQMD in space group C2/m too but with its atoms arranged differently."]}, "run_times": {"this_property": ["Our DFT code, r²SCAN+rVV10 single point with Bader charges (24 atoms, 80 k-points, spin-polarised): 45 s on 16 vCPUs (AMD EPYC)."]}}